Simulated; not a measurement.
{"formula": "CuGeO3", "space_group": "Pmma", "property": "core-level binding energy in X-ray photoemission", "of": {"line": "Ge 3d5/2"}, "method": {"name": "HSE06 without the valence electrons' spin–orbit coupling, with a core electron taken out of one atom in a supercell of 80 atoms, and the valence electrons relaxed (ΔSCF)", "program": "our DFT code", "known_error": "In our tests without moments, this calculation in HSE06 put 15 measured lines of elements past Ti too low by 0.4 to 2.8 eV, so only differences between one element's crystals should be set against measurements."}, "notes": ["The spins were started in the crystal's antiferromagnetic order.", "Counted from the valence band's top, an energy tells as much of that top as of the atom's charge, and a spectrum that is counted from the Fermi level would lie higher.", "The energies are the calculation's own, with no measured line to set their scale. In the supercell, our DFT code's search for a lower state of the electrons was off. Satellites, vibrations and surfaces are left out.", "The remaining notes are on the crystal's structure and ground state.", "Without a U, the gap in r²SCAN+rVV10 of a compound with moments on an open d shell can be several times too narrow.", "r²SCAN+rVV10 can choose the wrong magnetic order, or give one to a crystal that really has none."], "structure": {"cell": {"a": 8.23, "b": 2.947, "c": 4.819}, "sites": [["Cu", "2a", 0, 0, 0], ["Ge", "2f", 0.25, 0.5, 0.4337], ["O", "2e", 0.25, 0, 0.6403], ["O", "4j", 0.0776, 0.5, 0.2222]], "relaxed_in": "r²SCAN+rVV10", "starting_structure": "a measured one from the Crystallography Open Database"}, "values": {"binding_energy_from_the_valence_band_top_eV": 29.18, "counted_from": "the valence band's top"}, "ground_state": {"method": "r²SCAN+rVV10", "program": "our DFT code", "energy_above_hull_meV_per_atom": 61, "magnetic_order": "antiferromagnetic"}, "notes_on_the_results": {"notes": ["The same calculation in plain r²SCAN gives 31.16 eV. Part of that difference is the core's own, and alike in all of the element's crystals.", "The hole leaves the supercell charged. Our DFT code adds 0.51 eV for its periodic images, with the electrons' permittivity of 3.8 to 4.8 that it gives in PBEsol+U.", "The remaining notes are on the crystal's structure and ground state.", "An estimate puts this formula's other structure higher. It rests on a stored DFT result in VASP's r²SCAN+rVV10, shifted by a fit to the scale of our DFT code's r²SCAN+rVV10. Only the shift depends on a structure that a learned potential relaxed."]}, "run_times": {"this_property": ["Our DFT code, HSE06 single point (20 atoms, 32 k-points, spin-polarised): 1.8 min on 16 vCPUs (AMD EPYC).", "Our DFT code, PBEsol+U DFPT permittivity and Born charges with their ground state (20 atoms, 90 k-points, 144-point k-mesh for the field's response in a reduced basis, spin-polarised): 8.0 min on 16 vCPUs (Intel Xeon).", "pydefect, image-charge correction: 2 s on 4 vCPUs (AMD EPYC).", "Our DFT code, HSE06 ΔSCF core-level binding energy from a ground state and a core-hole run (80 atoms, 2×2×2 k-mesh, spin-polarised): 58 min on 32 vCPUs (Intel Xeon).", "Our DFT code, r²SCAN+rVV10 single point (20 atoms, 32 k-points, spin-polarised): 47 s on 4 vCPUs (Intel Xeon).", "Our DFT code, r²SCAN single point (20 atoms, 32 k-points, spin-polarised): 29 s on 4 vCPUs (Intel Xeon).", "Our DFT code, r²SCAN ΔSCF core-level binding energy from a ground state and a core-hole run (80 atoms, 2×2×2 k-mesh, spin-polarised): 85 s on 16 vCPUs (AMD EPYC).", "Together these used 34 vCPU-hours."]}}